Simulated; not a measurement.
{"material": "amorphous Mg₀.₉Lu₀.₁O₁.₀₅ on GaN", "family": "amorphous insulators on GaN and silicon carbide", "design": {"channel": "GaN", "host": "Mg", "guest": "Lu", "share": 0.1, "nitrogen": 0}, "what": "one cell of amorphous Mg₀.₉Lu₀.₁O₁.₀₅", "formula": "Lu6Mg56O65", "method": "Quenched from the melt with the learned potential PET-MAD, which also gave the vibrations, and relaxed with its cell in r²SCAN (our DFT code). The gap with vibrations is from one snapshot, so its difference from the gap at rest is noisy. A gap is at Γ. It passes over one filled level for every 20 anions, and up to as many empty ones that are spread over fewer than ten atoms. The optical permittivity is from r²SCAN in VASP.", "check_against_measurements": {"summary": "Barriers for holes were compared with 18 photoemission values from three groups, mostly of simple oxides on GaN. A change of insulator within one group's values was 0.63 eV off, against 1.03 eV for predicting no change, but among the metal oxides alone it was hardly better than predicting no change. Barriers for electrons failed the same check (1.6 eV off, no better than no change), and oxynitrides, the interface's own dipole and the other properties are unchecked.", "properties": {"barrier for holes": {"bar": "missed, with an error in a change of 0.63 eV, where 0.5 was allowed and predicting no change gives 1.03", "least_change_taken_as_resolved": "0.65 eV"}}, "failed": {"barrier for electrons": "an error in a change of 1.63 eV, against a bar of 0.50 and 1.60 for predicting no change"}}, "known_limit": "Against 12 measured cases on GaN and SiC, ten of this method's conduction edges were within about 0.8 eV, as often high as low. MgO's was about 3 eV too low, and that of an oxide of Al and Ti 1.5 eV too high. So a change in the barrier for electrons between insulators was no better than predicting none.", "caveats": ["By our own rule, a cell is partly crystallised if its cations' strongest Bragg peak is over half a perfect crystal's. Glassy ones have 0.15 to 0.4 of it, and some lie between.", "The hybrid's gaps of these glasses can miss those of real films by about 2 eV either way. Silica's is 9.9 eV against a measured 8.9 (Afanas'ev and Stesmans, 2000), and MgO's barriers on GaN are 2.3 eV for holes and 0.1 for electrons, against a measured 1.2 and 2.8 (Supardan and colleagues, 2019)."], "quench_ps": 14.1, "partly_crystallised": true, "density_g_cm3": 3.888, "optical_permittivity_zz": 2.927, "gap_ev": {"r2scan": 3.452, "hse06": 4.473, "dielectric_dependent_pbe0": 6.065, "dielectric_dependent_pbe0_with_vibrations": 5.715}, "cations": {"Lu": {"anions_around": 5.5, "median_bond_angstrom": 2.149}, "Mg": {"anions_around": 4.982, "median_bond_angstrom": 2.045}}, "largest_force_left_ev_angstrom": 0.051, "structure_from_learned_potential": {"lattice_angstrom": [[11.44, 0.0, 0.0], [0.0, 11.44, 0.0], [0.0, 0.0, 11.44]], "sites_fractional": [["O", 0.7236, 0.3312, 0.2433], ["O", 0.021, 0.2718, 0.8123], ["Lu", 0.1184, 0.8333, 0.0584], ["O", 0.733, 0.3895, 0.9982], ["O", 0.8402, 0.6591, 0.8983], ["Mg", 0.0954, 0.3697, 0.694], ["O", 0.0906, 0.0647, 0.5251], ["Mg", 0.6134, 0.3926, 0.8561], ["O", 0.4816, 0.8264, 0.4645], ["Mg", 0.3613, 0.3276, 0.8159], ["O", 0.7245, 0.8244, 0.2594], ["Mg", 0.7326, 0.5661, 0.9953], ["O", 0.957, 0.9102, 0.8147], ["Mg", 0.1108, 0.3188, 0.2274], ["O", 0.8521, 0.0748, 0.1658], ["Lu", 0.3428, 0.8947, 0.5753], ["O", 0.1079, 0.1603, 0.3016], ["Mg", 0.487, 0.1441, 0.4672], ["Mg", 0.3702, 0.3187, 0.306], ["O", 0.3672, 0.1492, 0.8281], ["Mg", 0.4899, 0.0754, 0.7246], ["Lu", 0.2367, 0.1111, 0.1755], ["Mg", 0.2393, 0.5801, 0.9392], ["Mg", 0.3656, 0.8279, 0.3159], ["O", 0.8443, 0.1421, 0.4107], ["Mg", 0.7273, 0.0744, 0.0154], ["Mg", 0.4801, 0.5677, 0.2168], ["Mg", 0.9797, 0.089, 0.795], ["O", 0.4943, 0.8108, 0.962], ["Mg", 0.8616, 0.9, 0.6713], ["Mg", 0.9703, 0.6352, 0.0356], ["O", 0.3654, 0.6307, 0.8251], ["O", 0.6055, 0.6397, 0.1087], ["Mg", 0.0756, 0.8995, 0.4633], ["O", 0.1019, 0.6863, 0.9138], ["O", 0.9881, 0.3335, 0.5626], ["Mg", 0.8568, 0.9, 0.1785], ["O", 0.6068, 0.0764, 0.8606], ["Mg", 0.3505, 0.3999, 0.5539], ["Mg", 0.6107, 0.8202, 0.1076], ["O", 0.719, 0.9045, 0.0082], ["Mg", 0.2466, 0.1405, 0.703], ["Mg", 0.8518, 0.8209, 0.4249], ["O", 0.9631, 0.8115, 0.5614], ["Mg", 0.6082, 0.3255, 0.1067], ["Mg", 0.2406, 0.655, 0.4457], ["O", 0.0921, 0.546, 0.6929], ["O", 0.4798, 0.8988, 0.7178], ["O", 0.484, 0.3959, 0.7116], ["O", 0.7207, 0.8982, 0.507], ["O", 0.7081, 0.4049, 0.5128], ["O", 0.7219, 0.8282, 0.754], ["Mg", 0.3708, 0.8067, 0.8254], ["Mg", 0.0901, 0.3499, 0.9512], ["Mg", 0.4982, 0.0698, 0.2154], ["O", 0.0167, 0.2763, 0.0884], ["O", 0.8469, 0.6456, 0.4042], ["O", 0.5958, 0.5696, 0.3634], ["O", 0.6, 0.6513, 0.6104], ["Mg", 0.3616, 0.3952, 0.061], ["O", 0.2346, 0.8333, 0.4369], ["Mg", 0.248, 0.0478, 0.9232], ["O", 0.2468, 0.4083, 0.9214], ["Mg", 0.7281, 0.0707, 0.5134], ["Mg", 0.609, 0.826, 0.6168], ["Mg", 0.9608, 0.0747, 0.3097], ["O", 0.9381, 0.8114, 0.0652], ["Mg", 0.7335, 0.1467, 0.7641], ["Mg", 0.4835, 0.6474, 0.4695], ["O", 0.3492, 0.5791, 0.5673], ["Lu", 0.7291, 0.6431, 0.2596], ["O", 0.6059, 0.1519, 0.1103], ["O", 0.258, 0.8771, 0.931], ["O", 0.3775, 0.0613, 0.0633], ["O", 0.8462, 0.5675, 0.6561], ["O", 0.249, 0.3027, 0.6558], ["O", 0.2652, 0.294, 0.1611], ["O", 0.4851, 0.3981, 0.2088], ["Mg", 0.4883, 0.153, 0.9655], ["O", 0.9964, 0.4237, 0.287], ["Mg", 0.7352, 0.1606, 0.2723], ["Mg", 0.5977, 0.3196, 0.608], ["Mg", 0.2407, 0.6286, 0.6982], ["Mg", 0.4902, 0.5675, 0.7183], ["O", 0.6062, 0.0764, 0.361], ["O", 0.9648, 0.4666, 0.95], ["O", 0.2649, 0.8304, 0.1755], ["Lu", 0.2189, 0.1716, 0.4545], ["Mg", 0.9784, 0.5841, 0.8178], ["O", 0.4947, 0.8956, 0.2155], ["Mg", 0.9503, 0.1653, 0.5425], ["O", 0.8523, 0.0802, 0.6579], ["O", 0.2426, 0.7991, 0.6947], ["Mg", 0.2559, 0.6563, 0.188], ["O", 0.3548, 0.0822, 0.5745], ["O", 0.0879, 0.5924, 0.4401], ["O", 0.3631, 0.6483, 0.3222], ["Mg", 0.6147, 0.3928, 0.3653], ["Mg", 0.7319, 0.6535, 0.7602], ["O", 0.1468, 0.0426, 0.7867], ["Mg", 0.9807, 0.6394, 0.5666], ["O", 0.8512, 0.1433, 0.9153], ["O", 0.4773, 0.319, 0.4579], ["Mg", 0.3809, 0.8883, 0.0652], ["O", 0.0943, 0.6477, 0.1593], ["Mg", 0.0713, 0.422, 0.4413], ["Mg", 0.8366, 0.3941, 0.6236], ["Mg", 0.6087, 0.9015, 0.3642], ["Mg", 0.4885, 0.6367, 0.966], ["Mg", 0.7271, 0.574, 0.5166], ["Mg", 0.1218, 0.8691, 0.796], ["Mg", 0.995, 0.5976, 0.2925], ["Mg", 0.9682, 0.1208, 0.0463], ["O", 0.4881, 0.3279, 0.9606], ["O", 0.1181, 0.0352, 0.0518], ["Mg", 0.6109, 0.9002, 0.8654], ["Lu", 0.8738, 0.3884, 0.1453], ["O", 0.9652, 0.9058, 0.325], ["O", 0.8495, 0.5726, 0.1448], ["O", 0.6016, 0.145, 0.6112], ["Mg", 0.8495, 0.8304, 0.9182], ["O", 0.363, 0.1322, 0.3249], ["O", 0.2315, 0.3563, 0.4107], ["O", 0.7398, 0.3213, 0.7526], ["O", 0.6094, 0.568, 0.8582], ["O", 0.3582, 0.5763, 0.0744], ["Mg", 0.8635, 0.3235, 0.8848]]}, "structure_after_r2scan": {"lattice_angstrom": [[11.303, 0.002, -0.604], [0.002, 11.625, -0.104], [-0.604, -0.104, 11.249]], "sites_fractional": [["O", 0.7163, 0.3217, 0.2583], ["O", 0.019, 0.2727, 0.8405], ["Lu", 0.1021, 0.8565, 0.0048], ["O", 0.728, 0.3939, 0.0143], ["O", 0.8398, 0.6574, 0.9191], ["Mg", 0.1119, 0.3683, 0.738], ["O", 0.1028, 0.0701, 0.5056], ["Mg", 0.6115, 0.3944, 0.8597], ["O", 0.4898, 0.8215, 0.4532], ["Mg", 0.3634, 0.3184, 0.7963], ["O", 0.7252, 0.8247, 0.271], ["Mg", 0.733, 0.5678, 0.0062], ["O", 0.9734, 0.8923, 0.8415], ["Mg", 0.1086, 0.3356, 0.2429], ["O", 0.851, 0.0699, 0.1844], ["Lu", 0.3523, 0.8929, 0.5466], ["O", 0.105, 0.1488, 0.2703], ["Mg", 0.4944, 0.1478, 0.4585], ["Mg", 0.3699, 0.3269, 0.2932], ["O", 0.3637, 0.1428, 0.8039], ["Mg", 0.4906, 0.0734, 0.7116], ["Lu", 0.2316, 0.1327, 0.1426], ["Mg", 0.2313, 0.5725, 0.8845], ["Mg", 0.3582, 0.8222, 0.2859], ["O", 0.853, 0.1384, 0.4336], ["Mg", 0.7263, 0.0702, 0.0256], ["Mg", 0.4746, 0.5677, 0.1981], ["Mg", 0.9861, 0.0992, 0.8362], ["O", 0.4881, 0.8134, 0.9513], ["Mg", 0.8581, 0.903, 0.6896], ["Mg", 0.9841, 0.6309, 0.0753], ["O", 0.3605, 0.6379, 0.7951], ["O", 0.6041, 0.6433, 0.1076], ["Mg", 0.0892, 0.8861, 0.4723], ["O", 0.1189, 0.6692, 0.971], ["O", 0.9944, 0.3334, 0.5957], ["Mg", 0.859, 0.8958, 0.1903], ["O", 0.6067, 0.0725, 0.8611], ["Mg", 0.359, 0.3959, 0.5462], ["Mg", 0.606, 0.8212, 0.1071], ["O", 0.7207, 0.9012, 0.0204], ["Mg", 0.2354, 0.1344, 0.6663], ["Mg", 0.8543, 0.8252, 0.4436], ["O", 0.9815, 0.8217, 0.594], ["Mg", 0.6022, 0.32, 0.1076], ["Mg", 0.2194, 0.6474, 0.377], ["O", 0.107, 0.5611, 0.7332], ["O", 0.483, 0.8965, 0.7073], ["O", 0.483, 0.3935, 0.7029], ["O", 0.7287, 0.8995, 0.5246], ["O", 0.7127, 0.4053, 0.5263], ["O", 0.7268, 0.8265, 0.7685], ["Mg", 0.3622, 0.809, 0.8003], ["Mg", 0.1, 0.3541, 0.9833], ["Mg", 0.4956, 0.0692, 0.2062], ["O", 0.9916, 0.2907, 0.103], ["O", 0.8533, 0.6493, 0.4333], ["O", 0.6001, 0.5662, 0.364], ["O", 0.6047, 0.6505, 0.6126], ["Mg", 0.3589, 0.3984, 0.0387], ["O", 0.2341, 0.8277, 0.4038], ["Mg", 0.2425, 0.0564, 0.8907], ["O", 0.2397, 0.3972, 0.8871], ["Mg", 0.7362, 0.0714, 0.5268], ["Mg", 0.6125, 0.8215, 0.6158], ["Mg", 0.9713, 0.0689, 0.3422], ["O", 0.9515, 0.81, 0.0862], ["Mg", 0.7362, 0.1489, 0.7777], ["Mg", 0.4789, 0.6448, 0.4525], ["O", 0.3599, 0.5697, 0.5452], ["Lu", 0.727, 0.647, 0.2715], ["O", 0.6032, 0.1482, 0.11], ["O", 0.2484, 0.8893, 0.8895], ["O", 0.3686, 0.0663, 0.0441], ["O", 0.8541, 0.5691, 0.6798], ["O", 0.2439, 0.3023, 0.6347], ["O", 0.2399, 0.3148, 0.1309], ["O", 0.479, 0.3985, 0.1969], ["Mg", 0.4868, 0.1486, 0.9549], ["O", 0.9891, 0.4133, 0.3281], ["Mg", 0.7388, 0.1551, 0.2859], ["Mg", 0.6069, 0.3199, 0.6154], ["Mg", 0.2319, 0.6327, 0.64], ["Mg", 0.4849, 0.5669, 0.7022], ["O", 0.6089, 0.073, 0.3635], ["O", 0.974, 0.4722, 0.9692], ["O", 0.2538, 0.8309, 0.136], ["Lu", 0.2276, 0.1687, 0.426], ["Mg", 0.9756, 0.5851, 0.843], ["O", 0.4894, 0.8987, 0.2047], ["Mg", 0.9675, 0.1613, 0.5786], ["O", 0.8578, 0.0778, 0.6818], ["O", 0.236, 0.8094, 0.6524], ["Mg", 0.2358, 0.6576, 0.1289], ["O", 0.3624, 0.0787, 0.5518], ["O", 0.104, 0.5901, 0.487], ["O", 0.3653, 0.651, 0.292], ["Mg", 0.6153, 0.393, 0.3704], ["Mg", 0.7286, 0.6507, 0.7698], ["O", 0.1241, 0.0576, 0.7497], ["Mg", 0.9807, 0.6428, 0.5923], ["O", 0.8467, 0.1422, 0.935], ["O", 0.4799, 0.3182, 0.4506], ["Mg", 0.3714, 0.8931, 0.0422], ["O", 0.1105, 0.6124, 0.2266], ["Mg", 0.0855, 0.4118, 0.4823], ["Mg", 0.8462, 0.3926, 0.6494], ["Mg", 0.6088, 0.9023, 0.3645], ["Mg", 0.4822, 0.6404, 0.9502], ["Mg", 0.7286, 0.5707, 0.5287], ["Mg", 0.1089, 0.8862, 0.7377], ["Mg", 0.9872, 0.5824, 0.3311], ["Mg", 0.9634, 0.1298, 0.0813], ["O", 0.4847, 0.321, 0.9504], ["O", 0.1039, 0.0621, 0.0081], ["Mg", 0.6068, 0.8992, 0.8641], ["Lu", 0.86, 0.3888, 0.1776], ["O", 0.9601, 0.9017, 0.3478], ["O", 0.8546, 0.5734, 0.1741], ["O", 0.6072, 0.1468, 0.6142], ["Mg", 0.844, 0.8241, 0.9318], ["O", 0.3656, 0.1447, 0.3007], ["O", 0.2299, 0.3514, 0.3917], ["O", 0.7398, 0.3226, 0.7674], ["O", 0.6059, 0.5671, 0.8578], ["O", 0.3579, 0.5711, 0.0434], ["Mg", 0.8713, 0.3242, 0.9168]]}, "run_times": ["r²SCAN and HSE06 on the channel's crystal in our DFT code (4 atoms): 11 s on 16 vCPUs (Intel Xeon).", "melt, quench and vibrations of the glass with PET-MAD, 6 runs (127 atoms): 2,328 to 3,418 s each on 4 vCPUs (AMD EPYC).", "r²SCAN relaxation of the glass in our DFT code, 6 runs (127 atoms): 102 to 256 s each on 16 vCPUs (AMD EPYC, Intel Xeon).", "levels of the glass in our DFT code, once with HSE06 and twice with dielectric-dependent PBE0, 6 runs (127 atoms): 384 to 1,057 s each on 16 vCPUs (AMD EPYC, Intel Xeon).", "melt and quench of the insulator on the channel with PET-MAD, 10 runs (308 atoms): 1,172 to 2,961 s each on 16 vCPUs (AMD EPYC).", "r²SCAN relaxation of the stack in our DFT code, 10 runs (398 atoms): 332 to 624 s each on 16 vCPUs (AMD EPYC, Intel Xeon)."]}